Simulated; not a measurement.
{"formula": "YMnO3", "space_group": "P6_3cm", "property": "relaxed structure and ground state", "method": {"name": "optB86b-vdW", "program": "VASP 6.6.1", "in_general": "The crystal is relaxed with density functional theory in VASP, a plane-wave PAW code, using optB86b-vdW, a nonlocal van der Waals functional, with spin. DFT starts from a learned potential's guess (PET-MAD or PET-OMat) where that lies near the starting structure, and from the starting structure too where the guess goes far. A few collinear magnetic orders are tried wherever a moment survives, and the relaxation keeps the starting symmetry unless such an order lowers it. All this is at 0 K, for perfectly ordered crystals, without zero-point energy, spin–orbit coupling or a Hubbard U. VASP gives the energies, forces and stresses, and our own optimiser moves the atoms and the cell, with the stress corrected for the finite cutoff.", "caveats": ["This functional's exchange is a GGA's, which makes a magnetic insulator's gap far too narrow, or closes it. In our test rev-vdW-DF2 gave NiCl₂ 1.0 eV, where HSE06 gave 4.2."]}, "notes": ["This functional's exchange is a GGA's, which makes a magnetic insulator's gap far too narrow, or closes it. In our test rev-vdW-DF2 gave NiCl₂ 1.0 eV, where HSE06 gave 4.2."], "caution": "Some of these results are doubtful; see the notes after them.", "structure": {"cell": {"a": 6.099, "c": 11.478}, "sites": [["Y", "2a", 0, 0, 0], ["Y", "4b", "1/3", "2/3", 0.0453], ["Mn", "6c", 0.3341, 0, 0.2768], ["O", "2a", 0, 0, 0.2993], ["O", "4b", "1/3", "2/3", 0.2586], ["O", "6c", 0.3052, 0, 0.1141], ["O", "6c", 0.3609, 0, 0.4394]], "relaxed_in": "optB86b-vdW", "starting_structure": "a measured one from the Crystallography Open Database", "before_relaxation": {"space_group": "P6_3cm", "cell": {"a": 6.139, "c": 11.407}, "sites": [["Y", "2a", 0, 0, 0], ["Y", "4b", "1/3", "2/3", 0.0408], ["Mn", "6c", 0.3352, 0, 0.2743], ["O", "2a", 0, 0, 0.2961], ["O", "4b", "1/3", "2/3", 0.2557], ["O", "6c", 0.3083, 0, 0.1116], ["O", "6c", 0.3587, 0, 0.4371]]}}, "values": {"volume_Å3_per_atom": 12.32, "density_g_per_cm3": 5.17, "formation_energy_eV_per_atom": -2.856, "band_gap_eV": 0.56, "least_direct_gap_eV": 0.57, "magnetic_order": "ferrimagnetic", "net_spin_moment_μB_per_formula_unit": 1.33, "largest_atomic_spin_moment_μB": 3.05}, "measured": ["Measured at 293 K: a = 6.139 Å and c = 11.407 Å (Acta Crystallographica C, 2001; COD 2011820). The relaxed volume is 0.7% smaller. In the measured cell, the relaxed fractional coordinates put every atom within 0.03 Å of its measured place."], "notes_on_the_results": {"notes": ["Relaxed YMnO₃: space group P6_3cm, 30 atoms in the primitive cell, 12.32 Å³ per atom, 5.17 g/cm³", "Neighbours: Y1 and Y2 have 7 O at 2.27 to 2.45 Å [more O from 3.29 Å]. Mn has 5 O at 1.87 to 2.05 Å [MnO₅ trigonal bipyramid]. O1 and O2 have 3 Mn at 2.04 to 2.05 Å and 1 Y at 2.30 to 2.45 Å. O3 and O4 have 1 Mn at 1.87 to 1.88 Å and 3 Y at 2.27 to 2.31 Å. The shortest Y–Mn distance is 3.27 Å, Mn–Mn 3.52 Å and Y–Y 3.52 Å.", "Formation energy: −2.856 eV per atom, from hcp Y (space group P6_3/mmc), antiferromagnetic γ-Mn (space group I4/mmm, not its usual form) and O₂ molecules.", "Magnetism: ferrimagnetic, with a net moment of 1.33 μB per formula unit (μ₀M = 0.252 T). Spins are opposed in 2/3 of the Mn–Mn pairs at 3.52 Å. The moments within atomic spheres, whose radii are about 0.4 of each atom's shortest bond and so grow with it, are Mn 3.05 and −2.94; O4 0.03 and −0.03 μB.", "This is the lowest state found from 11 collinear starts. On the structure relaxed from parallel spins, rougher runs with fewer k-points give the states these energies in meV per Mn, by the share of Mn–Mn pairs that are opposed: this order (2/3 at 3.54 Å and 4/9 at 6.08 Å), −63; 2/3 at 3.54 Å and 5/9 at 6.08 Å, −63; 2/3 at 3.54 Å and 2/3 at 6.08 Å, −60; 4/9 at 3.54 Å and 7/9 at 6.08 Å, −40; parallel, 0. With each relaxed and with the full k-points, this state lies 68 meV per Mn below parallel spins. The list leaves out further states, from −33 up. In the list, the state at 0 is a metal.", "This order shifts atoms by up to 0.01 Å, which is averaged out in the structure above.", "Band gap (optB86b-vdW): 0.56 eV, indirect, from a point near k = (0.31, 0, 0) to Γ. Both edges belong to the majority spin. The least direct gap within one spin is 0.57 eV, at Γ. Here k is in the reciprocal axes of the conventional cell."], "on_the_method": {"caveats": ["Its ground state is ferrimagnetic by opposed spins, unequal in size or number, on sites that are all alike in the starting structure."]}}, "run_times": {"this_calculation": ["VASP, optB86b-vdW single point, 18 runs (spin-polarised): from 4.9 min (30 atoms, 75 k-points, light settings) to 8.4 h (60 atoms, 54 k-points) on 32 vCPUs, summing to 14 h.", "The learned potential PET-OMat, finite-difference Hessian to precondition DFT's relaxation, 3 runs: from 10 s (30 atoms) to 17 s (60 atoms) on 4 vCPUs (AMD EPYC), summing to 39 s.", "VASP, optB86b-vdW relaxation, 2 runs (30 atoms, spin-polarised): 4.1 h (75 k-points, 16 steps) and 10 h (32 k-points, 14 steps) on 32 vCPUs.", "VASP, optB86b-vdW relaxation, unfinished (60 atoms, 16 k-points, spin-polarised): 10 h on 32 vCPUs (AMD EPYC).", "VASP, optB86b-vdW single point with band energies (30 atoms, 108 k-points, bands at 89 k-points, spin-polarised): 33 min on 32 vCPUs (Intel Xeon).", "Together these used 1226 vCPU-hours."]}}